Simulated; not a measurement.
{"formula": "Cs2FeO4", "space_group": "Pnma", "property": "lattice thermal conductivity", "of": {"temperature_K": 600}, "method": {"name": "the phonons' Boltzmann equation with three-phonon, four-phonon and isotope scattering but none by spins, and wave-like tunnelling between branches, on forces from r²SCAN+U", "program": "The DFT code, phono3py 4.13 and FourPhonon 1.3, with our own scripts for the force constants", "known_error": "In our tests near 300 K, some in PBEsol, crystals that were too anharmonic for this method or had imaginary modes came out at 0.3 to 4 times the measured value."}, "notes": ["The crystal is taken as perfectly ordered, and any mixing of its elements on one kind of site, as in a solid solution, would usually lower the conductivity, and greatly if their masses differ widely.", "The forces are those of the ferromagnetic state that was calculated, at 0 K. Heat that the spins carry is left out, and so is their scattering of phonons. That scattering would lower the lattice's part, above all where the spins are disordered. In our test at 300 K, MnF₂, MnO and MnTe, and NiO and Fe₂O₃ with a U, came out at 0.7 to 1.4 times their measured conductivities, but Cr₂O₃ at 3.4 times.", "An element's sites are numbered in the order in which the structure lists them.", "Wavevectors q are in the reciprocal axes of the conventional cell.", "The remaining notes are on the crystal's structure and ground state.", "In our tests on oxides, the gap in r²SCAN with a U missed measured ones by 0.5 eV on average, and was about as often too wide as too narrow.", "r²SCAN+U can choose the wrong magnetic order, or give one to a crystal that really has none."], "caution": "Some of these results are doubtful; see the notes after them.", "structure": {"cell": {"a": 8.429, "b": 6.274, "c": 11.113}, "sites": [["Cs", "4c", 0.0152, 0.25, 0.1939], ["Cs", "4c", 0.3338, 0.25, 0.9087], ["Fe", "4c", 0.2625, 0.25, 0.5811], ["O", "4c", 0.2038, 0.25, 0.4397], ["O", "4c", 0.4564, 0.25, 0.5891], ["O", "8d", 0.1916, 0.036, 0.6473]], "relaxed_in": "r²SCAN+U (U = 2.5 eV on Fe)", "starting_structure": "a calculated one from the Materials Project"}, "values": {"conductivity_W_per_m_K": null}, "ground_state": {"method": "r²SCAN+U", "program": "dft", "energy_above_hull_meV_per_atom": 45, "magnetic_order": "ferromagnetic", "kind_of_order_is_decided_in_this_method": false}, "notes_on_the_results": {"notes": ["The conductivity isn't settled, since at 600 K the calculated widths of its phonons are on average 34.2% of their frequencies, counting none as over 100%, and we trust this perturbation theory only up to 8%. Without four-phonon scattering, whose calculated rates are unsure once they are so high, the mean width would be 6.4%. The fitted force constants give no imaginary phonon.", "The solution itself came to 0.54 W/(m K), as a mean over directions. That and the figures below may be far off, and count as no values. In our tests, crystals that were too anharmonic mostly came out at 0.4 to 0.9 times their measured conductivities, but CuI at 4 times. The force constants were fitted to the forces in 50 randomly displaced supercells, with Born charges found by perturbation theory with PBEsol+U, on the crystal as relaxed in that, with a U of 3.5 eV on Fe.", "By direction, the solution came to 0.55 W/(m K) along a, 0.55 along b and 0.52 along c.", "The heat capacity is 1.84 MJ/(m³ K). In displacements as large as classical thermal motion's, the cubic forces are 30% of the harmonic ones. The strongest bonds set that figure, which says little of a loosely held atom. Over all the modes, most of which carry little heat, the phonons' widths are on average 34.2% of their frequencies, and would be 6.4% without four-phonon scattering. Four-phonon collisions make 32% of the scattering of those that carry the heat.", "Half of the heat is carried by phonons below 27 cm⁻¹, and nine tenths below 60, in a spectrum that reaches 886 and whose widest gap runs from 356 to 833. Half is carried by free paths of over 3.6 nm, in modes that hold 0.53% of the heat capacity. Half is carried by phonons that are faster than 1.6 km/s, and half by those that live longer than 2.0 ps. These medians follow whichever modes still carry the heat, so more scattering can raise them.", "By frequency, 33% of the heat is carried below 20 cm⁻¹, and from there, in steps of 10 cm⁻¹, the shares are 24, 23, 6, 3, 4 and 3%, with 3% above 80. By branch, counted from the lowest at each wavevector, the first 6 carry 25, 28, 21, 6, 3 and 1%, and the other 78 together 15%.", "These are the 8 modes with the largest shares of the heat on this mesh of 175 wavevectors, each with its number of equivalent wavevectors, its frequency, speed and lifetime, and their joint share: branch 3 at q = (0, 0, 1/5), ×2, 18 cm⁻¹, 2.9 km/s, 6.0 ps, 4.5%; branch 3 at q = (1/5, 0, 0), ×2, 24 cm⁻¹, 2.9 km/s, 4.1 ps, 4.4%; branch 3 at q = (1/5, 0, 1/5), ×4, 30 cm⁻¹, 2.6 km/s, 2.9 ps, 4.1%; branch 2 at q = (1/5, 0, 0), ×2, 14 cm⁻¹, 1.7 km/s, 8.7 ps, 3.4%; branch 1 at q = (1/5, 0, 0), ×2, 14 cm⁻¹, 1.7 km/s, 8.8 ps, 3.2%; branch 1 at q = (0, 1/7, 1/5), ×4, 16 cm⁻¹, 1.6 km/s, 5.2 ps, 2.7%; branch 2 at q = (0, 0, 1/5), ×2, 11 cm⁻¹, 1.7 km/s, 10 ps, 2.6%; branch 3 at q = (1/5, 1/7, 0), ×4, 34 cm⁻¹, 2.8 km/s, 1.6 ps, 2.6%. The modes nearest Γ also stand for the longer waves that the mesh misses, so their shares, and those of the lowest frequencies, depend on the mesh. The four-phonon rates are sampled at random, so the lifetime and share of a mode that is scattered mostly that way can be far off.", "It would be 48% higher without four-phonon scattering, the same with one isotope of each element, and the same by relaxation times. Tunnelling between modes gives 76% of it, or 0.41 W/(m K), which is left out of the shares of the heat above. Our own correction for the longest sound waves, which phono3py's mesh samples poorly, gives 5% of the conductivity. In grains of 100 nm, whose walls scatter every phonon, it is 0.53 W/(m K), or 98% as much. That includes 0.41 W/(m K) of tunnelling, which was calculated again with the walls' scattering added to the modes' widths. Of the heat in those grains, tunnelling aside, half is carried below 29 cm⁻¹ and nine tenths below 62, and the lowest three branches carry 73%. With tunnelling, the conductivity within such a grain is 0.54 W/(m K) along a, 0.55 along b and 0.51 along c. Tunnelling isn't calculated again for the mean values without four-phonon scattering and with one isotope of each element, but is held at 0.41 W/(m K).", "By the fitted force constants, the lowest optical mode at Γ is 34 cm⁻¹, with 74% of its kinetic energy on Cs (45% on Cs2 and 29% on Cs1) and 18% on O (12% on O3); and the lowest mode of the waves that double the cell, at q = (0, 0, 1/2), is 24 cm⁻¹, moving the atoms mostly along a, with 73% of its kinetic energy on Cs (42% on Cs2 and 31% on Cs1), 15% on O and 12% on Fe. Under 40 cm⁻¹ the fit can be off by tens of cm⁻¹, and can hide a weak instability. A mode can be low because its atoms are heavy, so these shares needn't show which atom is held most loosely.", "At 600 K its phonons are strongly damped. Heat then also shifts their frequencies, which is left out, and can change the value by a third or more.", "A separate calculation of its harmonic spectrum, by frozen waves, found no imaginary mode at its own wavevectors.", "The remaining notes are on the crystal's structure and ground state.", "The magnetic order is undecided, since the lowest states are too close to rank with confidence.", "The gap depends on the order: in r²SCAN+U and on the same k-points, another state, with opposed spins and no net moment, has a gap that is 0.14 eV wider."]}, "run_times": {"this_property": ["Drawing of randomly displaced supercells: 2 s on 4 vCPUs (AMD EPYC).", "r²SCAN+U single point, 54 runs (spin-polarised): from 19 s (84 atoms, 2 k-points) to 2.9 min (140 atoms, 4 k-points) on 16 vCPUs (AMD EPYC), summing to 47 min.", "PBEsol+U single point, 3 runs (28 atoms, spin-polarised): from 34 s (16 k-points) to 56 s (72 k-points) on 4 vCPUs, summing to 2.2 min.", "PBEsol+U search for the lowest filling of the orbitals (28 atoms, 8 k-points, spin-polarised, light settings): 6.9 min on 4 vCPUs (Intel Xeon Platinum 8259CL).", "PBEsol+U relaxation (28 atoms, 16 k-points, spin-polarised, 6 steps): 70 s on 4 vCPUs (Intel Xeon Platinum 8488C).", "PBEsol+U single point with band energies (28 atoms, 72 k-points, bands at 44 k-points, spin-polarised): 40 s on 16 vCPUs (AMD EPYC).", "PBEsol+U single point with band energies (28 atoms, 72 k-points, bands at 15 k-points, spin-polarised): 61 s on 4 vCPUs (Intel Xeon 6975P-C).", "PBEsol+U DFPT permittivity and Born charges with their ground state (28 atoms, 36 k-points, further k-points of its own for the field's response, spin-polarised): 1.7 min on 16 vCPUs (AMD EPYC).", "phono3py and FourPhonon, phonon Boltzmann transport with three-phonon scattering and randomly sampled four-phonon processes, after a fit of force constants to given forces (28 atoms, 175 three-phonon q-points): 4.7 min on 16 vCPUs (AMD EPYC).", "Together these used 15 vCPU-hours."]}}